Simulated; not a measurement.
{"title": "HF breaking the Ge–Ge back bond of (*Ge)₃GeBr, on Ge(111), with one Br on each top Ge atom", "sort": "cleavage of a back bond", "process": "chemical etching, by neutral molecules or atoms in a vacuum, with no ions, light or solvent", "equation": "(*Ge)₃GeBr + HF(g) → (*Ge)₂GeBrF + *GeH", "notation": "A star marks an atom that is bound to the rest of the solid, a dot a dangling bond, and (g) one molecule or atom in the gas.", "surface": "Ge(111), with one Br on each top Ge atom. It was made from the H-ended face, with Br in place of each H.", "molecules": ["HF, hydrogen fluoride"], "series": [{"series": "A molecule breaks one of a surface atom's bonds (the proton's relay: none; the surface: Ge(111), with one Br on each top Ge atom; the site: 1; the bond: to *Ge (a back bond); the atom's end groups: Br; the atom's bonds to the solid: 3)", "what_changes": "the etchant", "here": "HF"}, {"series": "A molecule breaks one of a surface atom's bonds (the etchant: HF; the proton's relay: none; the atom's end groups: Br; the atom's bonds to the solid: 3; the kind of bond: one to the solid)", "what_changes": "the surface and its site", "here": "Ge(111), with one Br on each top Ge atom; site 1; (*Ge)₃GeBr; bond to *Ge (a back bond)"}, {"series": "A molecule breaks one of a surface atom's bonds (the etchant: HF; the proton's relay: none; the surface: Ge(111), with one Br on each top Ge atom; the site: 1; the atom's end groups at first: Br; the kind of bond: one to the solid; the earlier steps' gas: Br₂)", "what_changes": "the number of earlier steps on that atom", "here": "0, (*Ge)₃GeBr, bond to *Ge (a back bond)"}], "method": {"slab": "The slab was cut from the bulk crystal, with 3 bilayers and an H-capped back. The lowest bilayer and its H are held. For this record DFT relaxed all but the 27 held atoms of the slab's 72 (Ge₅₄H₉Br₉), in a periodic cell of 12.00 by 12.00 Å at 120° (1.25 nm²) that is 27.5 Å high. The cell's sides and the held atoms' places were set beforehand, with our DFT code, another plane-wave PAW code.", "dft": "Plane-wave PAW DFT in VASP 6.6.1, with a cutoff of 500 eV, a 2×2 mesh of k-points shifted from Γ by 0.5 and 0.5 of a step, Gaussian smearing of 0.01 eV and a dipole correction. Each gas is one molecule in a box, at the same cutoff. The PAW datasets are VASP's Br_GW, F_GW_new, Ge_GW, Ge_d and H_GW, whose projectors are applied in real space on slabs. Of an element's two, the one with the d shell as valence is for its atoms in the bonds that the search named, those that leave, those bound to N, O or F before the step, and a gas's. Structures were converged on r²SCAN+rVV10's own forces, to 0.045 eV/Å unless a doubt says otherwise, by our optimiser, in which a learned potential only chooses the next point. A few later relaxations took BFGS steps instead. Each energy is then a single point from a fresh start, with its total moment held at a whole number. Where a closed shell on a slab had orbitals that polarise easily, or a narrow gap, a start with opposed moments was tried too, and a triplet if that won, if the gap was narrow or, in r²SCAN+rVV10, if one atom had filled and empty levels close together. A molecule with a small gap was tried at other total moments. Other methods began from r²SCAN+rVV10's moments, and on a slab kept an open shell's total. The lowest state is given, and that search can miss a lower one. The values in HSE06-D3(BJ), rev-vdW-DF2 and RPBE are such single points on r²SCAN+rVV10's structures, and not those methods' own minima or saddles. RPBE has no dispersion term, so can put a state that dispersion binds, as it does a large adsorbed molecule, far too high. Short launches in RPBE start each run, seed its spins, and print the charges of r²SCAN+rVV10's orbitals, which they then hold still. Their energies and forces, of which VASP can warn, aren't used. HSE06's exact exchange is on VASP's coarser grid (PRECFOCK = Fast), which by an estimate puts about 1% of such cases off by 0.02 to 0.05 eV, or over 10% of a small value.", "search": "Paths were searched with the potential PET-MAD (PET-MAD-S 1.6, learned from r²SCAN without spin), with D3(BJ) added. From 3 choices of reacting atoms it relaxed 102 poses with the bonds half made, tried to climb from 10 of them to saddles, and drove the bonds from 10 other starts, and found 10 paths, repeats included. 4 of the lowest paths were then tried in DFT. The record gives one that runs downhill from the gas if there is one, and otherwise the lowest, preferring those without side reactions. Each saddle has a negative curvature in DFT, and was followed down on both sides. A lower path, or another reaction altogether, may exist. Any barrier between the gas and the path's start wasn't searched for in DFT. Beside those counts, a second search from 27 new starts, with another learned potential, offered DFT one further path. The lowest product was also sought by a second search, from new starts.", "zero_point_terms": "They are harmonic, from the vibrations of 10 atoms at and around the reacting bonds, with all the others held. DFT's are from central differences of 0.03 Å, which soften the turning of an X–H, so that a free H₂'s or HF's reads up to about 200i cm⁻¹. "}, "known_errors": ["Where 17 saddles from the same search were set against experiments, mostly for small molecules on silicon and metals, r²SCAN+rVV10's energy from the gas was off by 0.38 eV on average (70% of their mean size), and too low in 16. Against seven measured activation energies of eliminations from silanes, halodisilanes and germanes in the gas, r²SCAN+rVV10 with zero-point terms was off by 0.18 eV on average (8%), and missed our mark on the changes between like reactions (0.28 eV off, or about 100% of their mean size). On those molecules ωB97M-V (7%) and CCSD(T) (5%) met our marks. The highest step of one atom's removal didn't predict the measured activation energies of eight whole etches of Si and SiO₂, and missed our mark. Three of those, all by halogens or their atoms, had a stage for which no path to a stable product was found, and the other five were off by 0.8 eV on average (about 80%). These checks, and any counts of repeated searches, are from calculations in our DFT code, another code. The quickest 26 of 28 steps that were searched afresh in both codes had the same sort of outcome, though in one a search found only a part of the path. Their r²SCAN+rVV10 barriers and other energies differed by a mean 0.018 eV (under 2%), and by at most 0.05 eV but for two reaction energies (0.13 and 0.28 eV), whose searches probably found different products. The other 2 weren't compared.", "In a random 44 steps with a whole barrier, a harder search from another seed moved that by a mean 0.04 eV (3%), and lowered no highest saddle by over 0.05 eV, but in two it found only a barrier 0.3 or 0.5 eV (5 or 48%) higher. Of eight with a partial or stray path, it lowered one by 1.05 eV (75% of those barriers' mean). Of 11 with no barrier, it gave a saddle in one. ", "Energies are electronic ones, extrapolated to no smearing, with no zero-point, thermal or entropy terms and no spin–orbit coupling. They hold for this slab and coverage, and the slab's size wasn't varied for this case."], "doubts": ["Some of these results are doubtful; see the notes after them."], "reacting_bonds": {"mechanism_searched": "The reacting Ge atom gains F, and the Ge atom from which it parts gains H.", "site_and_mechanism": "directly", "bonds_to_form": ["Ge46–F73", "Ge39–H74"], "bonds_to_break": ["F73–H74", "Ge46–Ge39"]}, "outcome": "Two saddles were found on the path.", "values": [{"quantity": "barrier", "definition": "The energy of saddle 2 less that of the adsorbed complex. It's the path's largest rise from a minimum to a later saddle. The path itself starts 0.57 eV above the latter, and no barrier between those two was calculated. Each method takes its own largest such value, among the sound states that it calculated, so in rev-vdW-DF2 and RPBE it's from the adsorbed complex to saddle 1.", "eV": {"r²SCAN+rVV10": 2.74, "HSE06-D3(BJ)": 2.98, "rev-vdW-DF2": 2.5, "RPBE": 2.96}, "agreement": "The slab's 3 methods with dispersion span 0.48 eV, or 18% of r²SCAN+rVV10's value.", "zero_point_term_to_add_eV": {"r²SCAN+rVV10": -0.1}}, {"quantity": "saddle's energy from the gas", "definition": "The energy of saddle 2 less that of the reactants apart. It's negative where the saddle lies below the gas's level. Each method takes its own largest such value, among the sound states that it calculated, so in rev-vdW-DF2 and RPBE it's from the reactants apart to saddle 1.", "eV": {"r²SCAN+rVV10": 2.52, "HSE06-D3(BJ)": 2.8, "rev-vdW-DF2": 2.33, "RPBE": 2.96}, "agreement": "The slab's 3 methods with dispersion agree on the sign, and span 0.47 eV, or 19% of r²SCAN+rVV10's value. RPBE, without dispersion, has the same sign as r²SCAN+rVV10.", "zero_point_term_to_add_eV": {"r²SCAN+rVV10": -0.07}}, {"quantity": "reverse barrier", "definition": "The energy of saddle 2 less that of the path's end. It's the largest such rise on the way back from the path's end. Each method takes its own largest such value, among the sound states that it calculated, so in rev-vdW-DF2 and RPBE it's from the path's end to saddle 1.", "eV": {"r²SCAN+rVV10": 1.0, "HSE06-D3(BJ)": 1.12, "rev-vdW-DF2": 0.8, "RPBE": 0.9}, "agreement": "The slab's 3 methods with dispersion span 0.32 eV, or 32% of r²SCAN+rVV10's value.", "zero_point_term_to_add_eV": {"r²SCAN+rVV10": -0.08}}, {"quantity": "largest rise", "definition": "Each method's own largest rise from one state to a later one, between the reactants and the products, among the states that it calculated. In r²SCAN+rVV10 it's from the adsorbed complex to saddle 2.", "eV": {"r²SCAN+rVV10": 2.74, "HSE06-D3(BJ)": 2.98, "rev-vdW-DF2": 2.5, "RPBE": 2.96}, "agreement": "The slab's 3 methods with dispersion span 0.48 eV, or 18% of r²SCAN+rVV10's value.", "zero_point_term_to_add_eV": {"r²SCAN+rVV10": -0.1}}, {"quantity": "adsorption energy", "definition": "The energy of the adsorbed complex less that of the reactants apart. It's negative where the gas binds, before it reacts. Only places near the reacting sites were searched.", "eV": {"r²SCAN+rVV10": -0.22, "HSE06-D3(BJ)": -0.17, "rev-vdW-DF2": -0.17, "RPBE": 0.0}, "agreement": "The slab's 3 methods with dispersion agree on the sign, and span 0.05 eV, or 23% of r²SCAN+rVV10's value.", "zero_point_term_to_add_eV": {"r²SCAN+rVV10": 0.03}}, {"quantity": "reaction energy", "definition": "The energy of the path's end less that of the reactants apart. It's negative where the step releases energy. The product is the minimum in which this path ends, and may not be the lowest.", "eV": {"HSE06-D3(BJ)": 1.69, "rev-vdW-DF2": 1.53, "RPBE": 2.06}, "zero_point_term_to_add_eV": {"r²SCAN+rVV10": 0.01}}, {"quantity": "reaction energy to the lowest product found", "definition": "The same equation's energy, to the lowest product found, which was built from another form of it by exchanging the places of unlike groups on one or two atoms, and relaxed by DFT. No path to that product was calculated. This case's series take this value. Its route or site: directly. In it Ge39 is bonded to H74, Ge54, Ge48 and Ge30; Ge46 is bonded to F73, Br64, Ge40 and Ge37; F73 is bonded to Ge46; H74 is bonded to Ge39.", "eV": {"r²SCAN+rVV10": 1.06, "HSE06-D3(BJ)": 1.3, "rev-vdW-DF2": 1.15, "RPBE": 1.8}, "agreement": "The slab's 3 methods with dispersion agree on the sign, and span 0.24 eV, or 23% of r²SCAN+rVV10's value. RPBE, without dispersion, has the same sign as r²SCAN+rVV10."}], "rate_constants": {"about": "log₁₀ of rates in s⁻¹ over one saddle at one site, by harmonic transition-state theory. Each takes its method's energies, and r²SCAN+rVV10's quantum vibrations of the atoms that the zero-point terms cover, with those under 50 cm⁻¹ raised to that. The spread is that of the methods with dispersion. It isn't the whole error, since tunnelling, other paths, anharmonic motion and the other atoms' entropy are left out. None is given where a barrier is too low for the theory, or from a molecule that the method binds by under 3kT. They haven't been checked against measurements, and aren't rates of growth or etching.", "tables": [{"of": "From the gas over saddle 2. It's for a free site and an ideal gas at 1 Torr, and holds while adsorbed molecules mostly desorb again. None is given where they would mostly fill the site. In RPBE another of the path's rises is larger, so there the step can be slower than this.", "rates": [{"celsius": 25, "log10_per_second": {"r²SCAN+rVV10": -38.2, "HSE06-D3(BJ)": -42.9, "rev-vdW-DF2": -34.4, "RPBE": -44.6}, "spread_in_decades": 8.5}, {"celsius": 250, "log10_per_second": {"r²SCAN+rVV10": -20.4, "HSE06-D3(BJ)": -23.1, "rev-vdW-DF2": -18.2, "RPBE": -24.0}, "spread_in_decades": 4.9}, {"celsius": 600, "log10_per_second": {"r²SCAN+rVV10": -10.8, "HSE06-D3(BJ)": -12.4, "rev-vdW-DF2": -9.5, "RPBE": -13.0}, "spread_in_decades": 2.9}]}, {"of": "From the adsorbed complex over saddle 2. The molecule can desorb instead, so this doesn't rank gases by how readily they react.", "rates": [{"celsius": 25, "log10_per_second": {"r²SCAN+rVV10": -32.9, "HSE06-D3(BJ)": -37.0, "rev-vdW-DF2": -28.4, "RPBE": null}, "spread_in_decades": 8.6}, {"celsius": 250, "log10_per_second": {"r²SCAN+rVV10": -13.9, "HSE06-D3(BJ)": -16.2, "rev-vdW-DF2": -11.3, "RPBE": null}, "spread_in_decades": 4.9}]}, {"of": "Backwards from the path's end over saddle 2. In RPBE another of the path's rises is larger, so there the step can be slower than this.", "rates": [{"celsius": 25, "log10_per_second": {"r²SCAN+rVV10": -2.7, "HSE06-D3(BJ)": -4.6, "rev-vdW-DF2": 1.2, "RPBE": 0.0}, "spread_in_decades": 5.8}, {"celsius": 250, "log10_per_second": {"r²SCAN+rVV10": 4.2, "HSE06-D3(BJ)": 3.1, "rev-vdW-DF2": 6.5, "RPBE": 5.8}, "spread_in_decades": 3.4}, {"celsius": 600, "log10_per_second": {"r²SCAN+rVV10": 8.0, "HSE06-D3(BJ)": 7.3, "rev-vdW-DF2": 9.3, "RPBE": 8.9}, "spread_in_decades": 2.0}]}]}, "states": {"about": "All of these are r²SCAN+rVV10's, unless a key names another method. An atom's number is its place in the cell, and a bonded neighbour is any atom within about 1.3 times the sum of the covalent radii, which at a saddle can be a mere contact. Energies count from the surface before the step, with any arriving gas far away. An imaginary wavenumber is from DFT's curvature along a direction that the optimiser's model gave, so its size is roughly a lower limit. Stiff vibrations are the harmonic ones above 1300 cm⁻¹, of the atoms around the reacting bonds alone. A slab's gap and edges are those of the whole thin slab at its k-points, surface states and underside included, so they aren't the material's own. Those points omit Γ, so they can overstate even the slab's gap, and serve only to compare states. Where a molecule has no bound empty level, its LUMO is a state of its box. The dipole is the whole cell's, and is positive where its positive end is on top. Bader's charges are left out where their basins were doubtful, and on a slab with covalent bonds between like atoms, where their signs can mislead. Hirshfeld's are on another scale, and are usually several times smaller. ", "in_order": [{"state": "the surface before the step", "is": "a minimum", "lengths_Å": {"Ge46–Ge39": 2.44}, "bonded_neighbours_Å": {"Ge39": "Ge46 2.44, Ge54 2.44, Ge48 2.44, Ge30 2.45", "Ge46": "Br64 2.31, Ge40 2.44, Ge39 2.44, Ge37 2.44"}, "hirshfeld_charges_e": {"Ge39": -0.01, "Ge46": 0.09}, "gap_eV": {"r²SCAN+rVV10": 1.31, "HSE06-D3(BJ)": 1.68}, "band_edges_from_the_vacuum_eV": {"r²SCAN+rVV10": {"highest_filled": -5.82, "lowest_empty": -4.51}, "HSE06-D3(BJ)": {"highest_filled": -6.07, "lowest_empty": -4.39}}, "dipole_e_Å": -0.88}, {"state": "the arriving gas", "is": "a molecule of HF", "lengths_Å": {"F73–H74": 0.92}, "stiff_vibrations_per_cm": [4055], "bonded_neighbours_Å": {"F73": "H74 0.92", "H74": "F73 0.92"}, "hirshfeld_charges_e": {"F73": -0.22, "H74": 0.22}, "homo_lumo_gap_eV": {"r²SCAN+rVV10": 9.72, "HSE06-D3(BJ)": 10.73}}, {"state": "the adsorbed complex", "is": "a minimum off the path, the lowest that was found with the gas whole, which may lie at another site", "energy_eV": -0.22, "lengths_Å": {"F73–H74": 0.93, "H74–Br70": 2.71, "H74–Br72": 2.74}, "stiff_vibrations_per_cm": [3902], "bonded_neighbours_Å": {"Br70": "Ge52 2.32", "Br72": "Ge54 2.32", "F73": "H74 0.93", "H74": "F73 0.93"}, "hirshfeld_charges_e": {"Br70": -0.06, "Br72": -0.05, "F73": -0.23, "H74": 0.12}, "gap_eV": {"r²SCAN+rVV10": 1.31, "HSE06-D3(BJ)": 1.68}, "dipole_e_Å": -1.21}, {"state": "the path's start", "is": "a minimum", "energy_eV": 0.35, "lengths_Å": {"Ge46–F73": 2.74, "Ge39–H74": 3.51, "F73–H74": 0.96, "Ge46–Ge39": 2.45}}, {"state": "saddle 1", "is": "a saddle", "energy_eV": 2.42, "lengths_Å": {"Ge46–F73": 2.07, "Ge39–H74": 1.74, "F73–H74": 1.47, "Ge46–Ge39": 2.48}, "angles_deg": {"H74–F73–Ge46": 86, "Ge39–Ge46–F73": 78, "F73–H74–Ge39": 127, "Ge46–Ge39–H74": 69}, "imaginary_wavenumber_per_cm": 743, "stiff_vibrations_per_cm": [1383], "bonded_neighbours_Å": {"Ge39": "H74 1.74, Ge48 2.42, Ge30 2.45, Ge46 2.48, Ge54 2.89", "Ge46": "F73 2.07, Br64 2.31, Ge37 2.44, Ge39 2.48, Ge40 2.50", "F73": "Ge46 2.07", "H74": "Ge39 1.74, Ge54 1.75"}, "hirshfeld_charges_e": {"Ge39": 0.05, "Ge46": 0.15, "F73": -0.22, "H74": -0.02}, "gap_eV": {"r²SCAN+rVV10": 1.19, "HSE06-D3(BJ)": 1.57}, "dipole_e_Å": -0.94, "other_bonds_since_the_reactants": "Ge54–H74 formed"}, {"state": "intermediate 1", "is": "a minimum", "energy_eV": 1.83, "lengths_Å": {"Ge46–F73": 1.88, "Ge39–H74": 1.66, "F73–H74": 2.59, "Ge46–Ge39": 2.42}, "other_bonds_since_the_reactants": "Ge54–H74 formed, and Ge39–Ge54 parted"}, {"state": "saddle 2", "is": "a saddle", "energy_eV": 2.52, "lengths_Å": {"Ge46–F73": 1.77, "Ge39–H74": 1.68, "F73–H74": 3.58, "Ge46–Ge39": 2.96}, "angles_deg": {"H74–F73–Ge46": 107, "Ge39–Ge46–F73": 60, "F73–H74–Ge39": 42, "Ge46–Ge39–H74": 145}, "stiff_vibrations_per_cm": [1500], "bonded_neighbours_Å": {"Ge39": "H74 1.68, Ge30 2.44, Ge48 2.49, Ge54 2.70, Ge46 2.96", "Ge46": "F73 1.77, Br64 2.30, Ge37 2.48, Ge40 2.49, Ge39 2.96", "F73": "Ge46 1.77", "H74": "Ge39 1.68, Ge54 1.84"}, "hirshfeld_charges_e": {"Ge39": 0.0, "Ge46": 0.23, "F73": -0.21, "H74": -0.06}, "gap_eV": {"r²SCAN+rVV10": 1.28, "HSE06-D3(BJ)": 1.63}, "dipole_e_Å": -0.9, "other_bonds_since_the_reactants": "Ge54–H74 formed"}, {"state": "the path's end", "is": "a minimum", "lengths_Å": {"Ge46–F73": 1.77, "Ge39–H74": 1.58, "F73–H74": 3.89, "Ge46–Ge39": 3.81}, "stiff_vibrations_per_cm": [1860], "bonded_neighbours_Å": {"Ge39": "H74 1.58, Ge48 2.40, Ge54 2.40, Ge30 2.42", "Ge46": "F73 1.77, Br64 2.28, Ge40 2.43, Ge37 2.43", "F73": "Ge46 1.77", "H74": "Ge39 1.58"}, "hirshfeld_charges_e": {"Ge39": 0.04, "Ge46": 0.24, "F73": -0.19, "H74": -0.11}, "gap_eV": {"r²SCAN+rVV10": 1.43, "HSE06-D3(BJ)": 1.79}, "dipole_e_Å": -0.86}]}, "structures": {"about": "Positions in Å of the reacting groups and the atoms that hold them, with the vacuum along +z. The minima and saddles are r²SCAN+rVV10's. The slab is periodic in its plane, so two bonded atoms may be printed a cell apart.", "the path's start": "Ge30 4.00 4.62 11.65; Ge37 2.00 8.07 14.13; Ge39 4.00 4.63 14.12; Ge40 6.01 8.07 14.03; Ge46 4.05 6.95 14.89; Ge48 6.01 3.46 14.86; Ge54 2.01 3.40 14.82; Br64 4.44 7.18 17.16; F73 2.02 5.84 16.35; H74 2.02 5.11 16.98", "saddle 1": "Ge30 3.99 4.61 11.58; Ge37 2.01 8.10 14.08; Ge39 4.18 4.69 14.02; Ge40 5.94 8.04 14.11; Ge46 3.92 6.93 15.06; Ge48 6.04 3.40 14.87; Ge54 1.83 3.28 14.96; Br64 4.50 7.22 17.28; F73 2.34 5.87 15.89; H74 2.78 4.74 15.05", "saddle 2": "Ge30 4.03 4.56 11.52; Ge37 2.01 8.13 14.21; Ge39 3.98 4.86 13.94; Ge40 5.97 8.03 14.21; Ge46 3.96 7.35 15.52; Ge48 5.94 3.60 14.80; Ge54 1.89 3.41 14.84; Br64 4.04 8.39 17.57; F73 3.96 5.79 16.35; H74 3.44 3.27 13.86", "the path's end": "Ge30 4.01 4.66 11.53; Ge37 1.98 8.08 14.13; Ge39 4.00 3.84 13.80; Ge40 6.03 8.07 14.13; Ge46 4.01 7.36 15.27; Ge48 6.09 3.43 14.91; Ge54 1.92 3.42 14.91; Br64 4.01 7.73 17.52; F73 4.00 5.60 15.40; H74 4.01 2.37 13.23"}, "notes_on_the_results": {"doubts": ["The path's start lies 0.57 eV above the adsorbed complex. No path up to it was converged, so a higher saddle may lie there.", "By intermediate 1, Ge39–Ge54 parted too. The equation doesn't show that, and the energies include it.", "The path's end has H74 on the far side of Ge39 from the bond that parted. "]}, "run_times": ["r²SCAN+rVV10 relaxation in VASP, with the learned potential PET-MAD choosing the steps (72 atoms): 897 s on 16 vCPUs (AMD EPYC).", "r²SCAN+rVV10 single point in VASP, after a rough start in RPBE, 12 runs (72 to 74 atoms): 338 to 522 s each on 32 vCPUs (AMD EPYC, Intel Xeon).", "search for the step's paths with the learned potential PET-MAD and D3(BJ) (74 atoms): 2,460 s on 16 vCPUs (AMD EPYC).", "starts for a second search with the learned potential PET-MAD and D3(BJ) (74 atoms): 123 s on 8 vCPUs (Intel Xeon).", "searches for saddles and their ends with a learned potential, and not DFT (74 atoms): 23 s on one shared H100.", "single points on a second search's paths with the learned potential PET-MAD and D3(BJ) (74 atoms): 34 s on 4 vCPUs (Intel Xeon).", "r²SCAN+rVV10 relaxation in VASP, with the learned potential PET-MAD choosing the steps, 6 runs (72 to 74 atoms): 627 to 3,640 s each on 32 vCPUs (AMD EPYC, Intel Xeon).", "r²SCAN+rVV10 relaxation of a molecule in VASP, with the learned potential PET-MAD choosing the steps (2 atoms): 112 s on 8 vCPUs (AMD EPYC).", "r²SCAN+rVV10 single point of a molecule in VASP, after a rough start in RPBE (2 atoms): 94 s on 8 vCPUs (AMD EPYC).", "r²SCAN+rVV10 search for saddles and their ends in VASP, with the learned potential PET-MAD choosing the steps (74 atoms): 9,504 s on 32 vCPUs (Intel Xeon).", "search for the lowest product with the learned potential PET-MAD and D3(BJ) (74 atoms): 174 s on 16 vCPUs (AMD EPYC).", "first guesses at the step's saddles with the learned potential PET-MAD and D3(BJ) (74 atoms): 181 s on 16 vCPUs (AMD EPYC).", "relaxations with a learned potential, and not DFT (74 atoms): 13 s on one shared H100.", "checks of the proposed structures with the learned potential PET-MAD and D3(BJ) (74 atoms): 18 s on 8 vCPUs (AMD EPYC).", "r²SCAN+rVV10 relaxation in VASP, by BFGS steps (74 atoms): 2,188 s on 32 vCPUs (AMD EPYC).", "rev-vdW-DF2 single point in VASP, after a rough start in RPBE, 6 runs (72 to 74 atoms): 268 to 461 s each on 16 vCPUs (AMD EPYC, Intel Xeon).", "RPBE single point in VASP, after a rough start in RPBE, 6 runs (72 to 74 atoms): 204 to 413 s each on 16 vCPUs (AMD EPYC, Intel Xeon).", "HSE06-D3(BJ) single point in VASP, after a rough start in RPBE, 6 runs (72 to 74 atoms): 1,097 to 1,564 s each on 32 vCPUs (AMD EPYC, Intel Xeon).", "rev-vdW-DF2 single point of a molecule in VASP, after a rough start in RPBE (2 atoms): 34 s on 8 vCPUs (AMD EPYC).", "RPBE single point of a molecule in VASP, after a rough start in RPBE (2 atoms): 20 s on 8 vCPUs (AMD EPYC).", "HSE06-D3(BJ) single point of a molecule in VASP, after a rough start in RPBE (2 atoms): 30 s on 8 vCPUs (AMD EPYC).", "r²SCAN+rVV10 force constants by finite differences in VASP, 5 runs (72 to 74 atoms): 4,768 to 12,070 s each on 32 vCPUs (AMD EPYC, Intel Xeon).", "r²SCAN+rVV10 force constants by finite differences in VASP (2 atoms): 263 s on 8 vCPUs (AMD EPYC)."]}